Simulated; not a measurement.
{"material": "amorphous SiO₂/largely crystalline HfO₂ with an oxide layer of 50% Ba and 50% P", "family": "dipole layers between amorphous silica and largely crystalline hafnia", "design": {"dopant": "P", "codopant": "Ba", "share": 50}, "added_cations_1e14_per_cm2": {"Ba": 3.63, "P": 3.63}, "method": "Learned potentials made this structure. NEP89 quenched the two films, and PET-MAD relaxed them, and then, with every mass set to 25 u, melted the middle of the stack at 5000 K, held it at 3200 K for 4.5 ps, cooled it to 1400 K in 9 ps and then to 100 K, and relaxed it. r²SCAN at 500 eV (PAW, Γ point, dipole correction) then relaxed it for up to 12 steps, towards 0.12 eV/Å. Atoms tagged 0 stayed where the potentials put them, and those tagged 2 moved as one body. The undoped stacks' and crystalline oxides' values were calculated beforehand in the DFT code, with the same PAW files. A threshold shift is the vacuum step of a blank, which is the same stack with a layer of HfO₂, less this stack's. In trials with P alone, no chain of bonds joined the silica to the hafnia in 3 of 16 cells. The shift of such a cell is that of two separate faces with the oxide between them, and not of a bonded gate stack.", "check_against_measurements": "This method missed its check: for six elements, differences between mean shifts were 0.32 V off, where 0.25 was allowed and predicting no change gives 0.44. That supports a large change's direction, and not its size. The other quantities are unchecked. No measured shift was compared for Ba. No measured shift was compared for P.", "limits": "There is no silicon channel, gate metal or fixed charge, and the layer was put at the interface by hand. The potentials have no explicit long-range electrostatics. PET-MAD's energies favour large dipoles more than r²SCAN's do, so it probably exaggerates differences between layers. The slab's free faces can set its gap. The melt's height is fixed by an assumed volume for each oxide, which the added thickness mostly repeats.", "note": "This is one small glass. Its step scatters from glass to glass by 0.6 to 1.2 V, depending on the layer, so only the mean of many is a prediction. A state's shares are as the DFT code divides it among the atoms, and another division would give other shares.", "zero_of_the_shifts": "The blank only adds HfO₂ to HfO₂, which should shift nothing, yet its vacuum step lies 0.26 ± 0.05 V from that of the stack with no layer, for an unknown cause. So the zero of these shifts is unsure by about that much, and those from the blank were mostly more negative than the measured ones.", "threshold_shift_of_all_cells_V": {"mean": -0.84, "standard_error": 0.082, "cells": 128, "mean_from_the_stack_with_no_layer": -0.575}, "r2SCAN": {"vacuum_step_hafnia_less_silica_eV": -1.524, "slab_gap_eV": 4.096, "highest_filled_state_shares": {"O": 0.94, "Si": 0.04, "Hf": 0.0, "P": 0.0, "Ba": 0.01}, "lowest_empty_state_shares": {"O": 0.39, "Si": 0.0, "Hf": 0.6, "P": 0.0, "Ba": 0.0}, "threshold_shift_V": -0.035, "largest_force_left_eV_per_angstrom": 0.207, "dopants": {"Ba": {"effective_coordination_number": 5.37, "oxygen_bond_angstrom": 2.76, "share_of_its_oxygens_on_Si": 0.47, "share_of_its_oxygens_on_Hf": 0.29}, "P": {"effective_coordination_number": 3.92, "oxygen_bond_angstrom": 1.541, "share_of_its_oxygens_on_Si": 0.0, "share_of_its_oxygens_on_Hf": 0.75}}, "Si_O_Si_bridges": 46, "oxygens_on_one_Si": 4, "O_O_bonds": 0}, "structure_from_the_learned_potentials": {"cell_angstrom": [10.5, 10.5, 30.0], "elements": "O O Si O O O O Si Si O O Si O O O Si O O Si Si Si O O Si O O O Si O O Si Si O O O O O Si Si O O O Si Si O O Si O O Si O O O O O O O O O Si O Si Si O O O O Si Si O O Si O Hf O Hf O Hf Hf O O Hf Hf O O O O Hf O O O O O O O Hf O Hf O Hf O Hf O O Hf O O Hf O O O Hf O Hf O O O O O Hf O O O Hf O O O O Hf Hf O Hf Hf Hf O O O Hf O O O O O Hf O P O Ba O O Ba O P P P O Ba O O Ba O O O O O O", "tags": "0111010001010011100100100000110011000100101011101110101000011010111101111122111211212222112221121111121221112222222211111211121212211212222112221111111111111111111111", "positions_angstrom": [[2.293, 9.936, 7.275], [7.203, 0.414, 10.673], [6.903, 8.515, 11.624], [2.892, 4.644, 11.144], [10.026, 10.475, 7.48], [8.652, 8.733, 14.676], [7.614, 9.796, 6.171], [3.198, 8.731, 6.68], [0.568, 2.601, 8.748], [4.008, 0.434, 13.101], [9.346, 1.275, 5.383], [4.241, 10.222, 11.712], [1.461, 1.271, 8.756], [9.196, 4.045, 5.515], [6.902, 0.965, 13.421], [6.353, 6.378, 9.852], [7.028, 7.481, 12.964], [6.15, 9.936, 8.327], [1.002, 10.329, 8.174], [6.531, 4.081, 11.605], [3.392, 6.002, 7.557], [3.493, 7.612, 7.833], [7.485, 2.809, 11.469], [0.441, 7.893, 5.88], [5.853, 1.203, 6.365], [0.282, 7.858, 7.522], [1.754, 5.787, 7.623], [6.083, 5.442, 6.822], [9.467, 6.862, 12.684], [4.654, 0.551, 10.375], [0.398, 6.431, 8.332], [9.341, 2.633, 6.304], [7.213, 5.3, 10.712], [5.175, 3.725, 10.74], [2.081, 8.043, 5.608], [0.166, 2.857, 7.206], [4.703, 9.292, 6.199], [4.142, 4.811, 10.156], [6.062, 10.117, 6.71], [10.09, 9.16, 5.299], [1.102, 2.694, 11.833], [6.029, 2.026, 8.826], [1.394, 4.09, 11.101], [9.2, 10.286, 6.075], [0.982, 9.321, 9.45], [1.127, 3.929, 9.482], [1.468, 9.347, 10.985], [9.614, 5.577, 7.736], [0.854, 0.192, 11.585], [7.656, 1.302, 12.048], [9.976, 2.048, 9.902], [6.267, 6.156, 8.265], [6.272, 4.346, 13.167], [4.55, 5.86, 6.355], [3.047, 9.282, 11.181], [10.116, 6.56, 5.368], [7.469, 5.895, 6.049], [5.995, 3.833, 6.826], [8.076, 2.392, 7.284], [6.034, 0.58, 9.542], [5.48, 9.153, 11.974], [9.087, 5.544, 6.16], [0.019, 1.551, 11.38], [3.85, 4.76, 8.526], [0.987, 8.029, 11.796], [0.566, 5.207, 11.899], [4.813, 6.281, 10.395], [0.123, 6.705, 11.533], [6.465, 2.39, 7.308], [9.265, 1.313, 12.357], [0.067, 6.631, 9.891], [8.58, 8.114, 13.242], [6.392, 5.057, 21.04], [8.252, 0.735, 20.459], [4.637, 0.568, 22.692], [8.129, 1.83, 24.27], [0.82, 7.033, 18.976], [1.189, 5.934, 20.613], [1.729, 6.094, 17.526], [6.375, 2.981, 24.699], [0.17, 3.487, 14.735], [2.764, 3.222, 18.841], [9.875, 4.416, 23.168], [9.981, 4.535, 21.022], [4.637, 5.818, 22.686], [9.882, 0.54, 24.645], [1.126, 0.574, 22.687], [4.631, 7.078, 24.268], [5.234, 0.314, 16.401], [7.921, 7.018, 18.975], [9.885, 8.231, 24.697], [8.133, 8.546, 22.884], [4.634, 8.545, 22.879], [5.811, 9.964, 20.903], [6.732, 3.185, 16.557], [4.63, 1.83, 24.271], [8.337, 4.372, 19.057], [4.547, 5.476, 20.182], [9.981, 1.796, 20.756], [6.726, 3.207, 18.461], [10.018, 9.818, 20.998], [1.127, 1.831, 24.269], [3.191, 7.098, 20.526], [1.126, 3.298, 22.878], [1.128, 7.081, 24.264], [2.806, 9.826, 21.079], [8.363, 1.872, 18.718], [9.969, 3.139, 19.222], [6.386, 0.54, 24.642], [4.629, 3.292, 22.876], [2.879, 5.788, 24.63], [9.882, 9.668, 23.171], [8.125, 5.824, 22.687], [2.878, 4.411, 23.165], [8.127, 3.297, 22.88], [1.121, 5.821, 22.684], [2.988, 1.855, 20.475], [1.051, 4.56, 19.016], [5.497, 7.382, 19.334], [9.692, 8.513, 19.404], [2.819, 4.576, 20.978], [2.879, 8.228, 24.696], [1.138, 1.953, 18.878], [4.986, 1.486, 20.791], [9.767, 7.067, 20.853], [6.38, 5.788, 24.644], [8.163, 9.723, 19.212], [6.379, 8.23, 24.701], [4.246, 8.822, 20.172], [6.385, 9.664, 23.173], [8.137, 0.573, 22.689], [1.242, 0.646, 20.452], [8.291, 5.677, 20.587], [6.378, 4.415, 23.17], [6.797, 2.153, 20.866], [9.877, 2.982, 24.697], [2.879, 0.539, 24.638], [8.131, 7.078, 24.272], [2.878, 2.98, 24.696], [2.004, 8.099, 16.963], [10.046, 8.696, 17.312], [1.132, 8.548, 22.874], [9.876, 5.79, 24.64], [2.882, 9.664, 23.171], [1.108, 10.44, 16.401], [0.491, 3.914, 16.129], [6.456, 7.444, 16.905], [8.054, 4.897, 14.926], [8.376, 9.163, 11.98], [3.594, 1.796, 17.534], [5.66, 9.045, 14.7], [5.674, 1.185, 18.737], [4.608, 0.656, 17.727], [1.002, 9.256, 17.301], [6.527, 6.832, 18.26], [10.038, 3.15, 17.083], [4.817, 2.39, 14.426], [1.066, 9.666, 18.868], [1.975, 3.892, 16.652], [9.079, 0.572, 15.945], [3.382, 5.32, 18.392], [4.791, 3.418, 19.541], [6.108, 5.35, 18.332], [0.185, 5.47, 16.326], [4.015, 9.914, 18.464], [6.944, 7.841, 10.172]]}, "structure_after_r2SCAN": {"cell_angstrom": [10.5, 10.5, 30.0], "elements": "O O Si O O O O Si Si O O Si O O O Si O O Si Si Si O O Si O O O Si O O Si Si O O O O O Si Si O O O Si Si O O Si O O Si O O O O O O O O O Si O Si Si O O O O Si Si O O Si O Hf O Hf O Hf Hf O O Hf Hf O O O O Hf O O O O O O O Hf O Hf O Hf O Hf O O Hf O O Hf O O O Hf O Hf O O O O O Hf O O O Hf O O O O Hf Hf O Hf Hf Hf O O O Hf O O O O O Hf O P O Ba O O Ba O P P P O Ba O O Ba O O O O O O", "tags": "0111010001010011100100100000110011000100101011101110101000011010111101111122111211212222112221121111121221112222222211111211121212211212222112221111111111111111111111", "positions_angstrom": [[2.293, 9.936, 7.275], [7.158, 0.457, 10.646], [6.877, 8.616, 11.604], [2.946, 4.574, 11.136], [10.026, 10.475, 7.48], [9.04, 8.704, 14.48], [7.614, 9.796, 6.171], [3.198, 8.731, 6.68], [0.568, 2.601, 8.748], [3.879, 0.42, 12.998], [9.346, 1.275, 5.383], [4.164, 10.238, 11.608], [1.461, 1.271, 8.756], [9.196, 4.045, 5.515], [6.904, 1.086, 13.313], [6.344, 6.435, 9.839], [6.988, 7.651, 13.0], [6.15, 9.936, 8.327], [1.002, 10.329, 8.174], [6.61, 4.153, 11.53], [3.392, 6.002, 7.557], [3.493, 7.612, 7.833], [7.585, 2.897, 11.369], [0.441, 7.893, 5.88], [5.853, 1.203, 6.365], [0.282, 7.858, 7.522], [1.754, 5.787, 7.623], [6.083, 5.442, 6.822], [9.323, 6.779, 12.486], [4.579, 0.565, 10.282], [0.398, 6.431, 8.332], [9.341, 2.633, 6.304], [7.264, 5.379, 10.65], [5.256, 3.74, 10.686], [2.081, 8.043, 5.608], [0.166, 2.857, 7.206], [4.703, 9.292, 6.199], [4.18, 4.798, 10.141], [6.062, 10.117, 6.71], [10.09, 9.16, 5.299], [1.135, 2.666, 11.773], [6.029, 2.026, 8.826], [1.428, 4.079, 11.086], [9.2, 10.286, 6.075], [0.937, 9.325, 9.448], [1.117, 3.937, 9.476], [1.42, 9.319, 10.979], [9.614, 5.577, 7.736], [0.847, 0.173, 11.601], [7.656, 1.39, 11.951], [9.97, 2.031, 9.881], [6.267, 6.156, 8.265], [6.315, 4.458, 13.069], [4.55, 5.86, 6.355], [3.008, 9.225, 11.116], [10.116, 6.56, 5.368], [7.469, 5.895, 6.049], [5.995, 3.833, 6.826], [8.076, 2.392, 7.284], [5.997, 0.584, 9.512], [5.432, 9.224, 11.904], [9.087, 5.544, 6.16], [0.036, 1.541, 11.346], [3.85, 4.76, 8.526], [0.926, 8.02, 11.817], [0.653, 5.221, 11.902], [4.812, 6.282, 10.401], [0.104, 6.672, 11.506], [6.465, 2.39, 7.308], [9.265, 1.317, 12.314], [0.091, 6.618, 9.88], [8.619, 8.129, 13.112], [6.286, 5.225, 20.538], [8.132, 0.879, 19.964], [4.532, 0.752, 22.193], [8.024, 2.013, 23.772], [0.712, 7.148, 18.459], [1.076, 6.082, 20.108], [1.616, 6.182, 17.019], [6.27, 3.164, 24.201], [0.255, 3.292, 14.315], [2.656, 3.342, 18.322], [9.77, 4.599, 22.67], [9.87, 4.701, 20.526], [4.531, 6.001, 22.188], [9.777, 0.723, 24.146], [1.021, 0.757, 22.188], [4.526, 7.261, 23.769], [5.173, 0.356, 15.991], [7.807, 7.165, 18.447], [9.78, 8.414, 24.199], [8.027, 8.729, 22.386], [4.529, 8.728, 22.38], [5.766, 10.123, 20.455], [6.539, 3.35, 16.194], [4.525, 2.014, 23.772], [8.247, 4.556, 18.546], [4.42, 5.627, 19.692], [9.877, 1.949, 20.272], [6.606, 3.357, 18.08], [9.942, 9.978, 20.498], [1.022, 2.014, 23.771], [3.095, 7.26, 20.05], [1.021, 3.481, 22.379], [1.023, 7.264, 23.766], [2.737, 10.013, 20.596], [8.242, 2.043, 18.283], [9.855, 3.283, 18.735], [6.281, 0.723, 24.144], [4.524, 3.475, 22.377], [2.774, 5.972, 24.131], [9.777, 9.851, 22.672], [8.02, 6.007, 22.189], [2.773, 4.594, 22.667], [8.022, 3.48, 22.381], [1.016, 6.004, 22.186], [2.858, 2.024, 19.989], [0.947, 4.699, 18.525], [5.387, 7.57, 18.811], [9.626, 8.686, 18.896], [2.707, 4.747, 20.496], [2.774, 8.411, 24.197], [1.019, 2.09, 18.366], [4.861, 1.66, 20.317], [9.66, 7.236, 20.345], [6.275, 5.972, 24.145], [8.073, 9.851, 18.742], [6.274, 8.413, 24.202], [4.178, 8.964, 19.765], [6.28, 9.847, 22.675], [8.032, 0.756, 22.19], [1.138, 0.8, 19.948], [8.194, 5.848, 20.082], [6.273, 4.598, 22.672], [6.668, 2.334, 20.381], [9.772, 3.165, 24.199], [2.774, 0.722, 24.139], [8.026, 7.261, 23.773], [2.773, 3.163, 24.197], [1.997, 8.177, 16.501], [10.059, 8.86, 16.848], [1.026, 8.731, 22.375], [9.771, 5.973, 24.141], [2.777, 9.847, 22.672], [1.234, 10.521, 15.909], [0.455, 3.938, 15.632], [6.332, 7.462, 16.379], [7.871, 5.245, 14.916], [8.399, 9.18, 11.856], [3.535, 1.891, 17.066], [4.902, 8.859, 14.513], [5.59, 1.313, 18.298], [4.542, 0.753, 17.293], [1.018, 9.378, 16.831], [6.405, 6.962, 17.783], [9.906, 3.352, 16.606], [4.836, 2.477, 14.23], [1.067, 9.798, 18.399], [1.907, 3.948, 16.239], [9.242, 0.734, 15.084], [3.272, 5.47, 17.902], [4.657, 3.56, 19.08], [5.972, 5.49, 17.9], [0.198, 5.515, 15.658], [3.934, 10.036, 18.049], [6.874, 7.911, 10.16]]}, "run_times": ["melt and quench of 2 cells with the learned potential PET-MAD, 64 runs (166 atoms): 2,567 to 7,205 s each on 4 vCPUs (AMD EPYC, Intel Xeon).", "r²SCAN relaxation, 128 runs (166 atoms): 124 to 1,775 s each on 16 vCPUs (AMD EPYC, Intel Xeon).", "HSE06 single point, 4 runs (166 atoms): 391 to 830 s each on 16 vCPUs (AMD EPYC)."]}